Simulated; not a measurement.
{"formula": "InZrSeS", "space_group": "R3m", "property": "plasma frequency and Fermi velocity", "method": {"name": "r²SCAN", "program": "The DFT code and BoltzTraP2 26.3.1", "known_error": "In our tests on 28 metals, its plasma frequencies missed the measured ones by 13% in the median and were mostly too high, most of all in the magnets Fe and FeSn, at 1.7 and 2.6 times the measured."}, "notes": ["BoltzTraP2 interpolated the bands from 256 irreducible k-points. The sums over the Fermi surface are at 300 K, without spin–orbit coupling. The plasma frequency is Drude's, unscreened. All electrons are taken to have one mean free path λ, which isn't calculated. Correlations that make electrons heavier are left out."], "values": {"plasma_frequency_eV": 3.49, "rms_fermi_velocity_1e5_m_per_s": 4.63, "resistivity_times_mean_free_path_1e-16_ohm_m2": 20.6, "lowest_plasma_frequency_eV": 1.81, "highest_plasma_frequency_eV": 4.07, "resistivity_times_mean_free_path_along_best_axis_1e-16_ohm_m2": 15.2, "resistivity_times_mean_free_path_along_worst_axis_1e-16_ohm_m2": 73.3}, "structure": {"cell": {"a": 3.658, "c": 25.557}, "sites": [["In", "3a", 0, 0, 0], ["Zr", "3a", 0, 0, 0.1583], ["Se", "3a", 0, 0, 0.557], ["S", "3a", 0, 0, 0.7664]], "relaxed_in": "r²SCAN", "starting_structure": "a calculated one from the Alexandria database"}, "ground_state": {"method": "r²SCAN", "program": "dft", "energy_above_hull_meV_per_atom": 80, "magnetic_order": "none"}, "notes_on_the_results": {"notes": ["The plasma frequency is 4.07 eV in the ab plane and 1.81 along c, with a root mean square of 3.49. On their own k-mesh, these sums have 0.53 states per eV and atom at the Fermi level.", "The resistivity times λ is 15.2 × 10⁻¹⁶ Ω m² in the ab plane and 73.3 along c, with a harmonic mean of 20.6."]}, "run_times": {"this_property": ["r²SCAN single point with band energies, 3 runs (4 atoms, 578 k-points): from 13 s (bands at 88 k-points) to 28 s (bands at 320 k-points) on 4 vCPUs (AMD EPYC), summing to 61 s.", "BoltzTraP2, band interpolation and Boltzmann transport, 2 runs (4 atoms, 2 bands): 3 s (88 irreducible k-points) and 3 s (256 irreducible k-points) on 4 vCPUs (AMD EPYC).", "Together these used 4.5 vCPU-minutes."]}}